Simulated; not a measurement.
{"formula": "Li5AlO4", "space_group": "Pbca", "property": "point defect", "of": {"defect": "interstitial Al"}, "method": {"name": "r²SCAN supercell at one k-point, searched from several starting structures in PBEsol, corrected for its size, and set against HSE06's band edges", "program": "VASP 6.6.1, with our DFT code for the band edges and the permittivity, and pydefect 0.10.1 for the correction"}, "notes": ["Charges from +3 to +1 were calculated, in a supercell of 80 atoms whose images lie 8.9 Å apart. There, at one mean-value k-point, away from Γ, VASP relaxed eight defect structures with PBEsol, and then, with r²SCAN, the best at each charge that the defect held. A relaxation stops, often at its first step in the second functional, once it is predicted to gain under 4 meV more in the first or 8 meV in the second, and that gain is counted. One that runs out of steps may have up to 50 meV left. The size correction (after Kumagai and Oba) uses a static permittivity of 6.5 to 7.0 by axis.", "The remaining notes are on the crystal's structure and ground state.", "The gap in r²SCAN is typically 20 to 30% too narrow, by our tests."], "caution": "Some of these results are doubtful; see the notes after them.", "values": {"host_band_gap_eV": 6.63, "stable_charges": [3, 1], "further_charges_may_be_stable": true, "transition_levels": [{"charges": "+3/+1", "above_valence_band_eV": 4.36, "below_conduction_band_eV": 2.27}], "formation_energy_with_fermi_level_at_valence_band_top_eV": {"+3": -8.18, "+2": -3.72, "+1": 0.54}, "formation_energy_with_fermi_level_in_mid_gap_eV": 1.77, "growth_for_these_energies": {"favours_the_defect": "most", "chemical_potentials_from_elements_at_0_K_eV": {"Al": -0.25}, "in_equilibrium_with": ["solid LiAlO₂ from the Materials Project", "solid Li₃Al₂ from the Materials Project"]}, "opposite_growth": {"chemical_potentials_from_elements_at_0_K_eV": {"Al": -7.45}, "in_equilibrium_with": ["O₂ gas at 1000 K and 1 bar", "solid Li₂O from the Materials Project"], "adds_to_formation_energy_eV": 7.19}, "capture_of_a_carrier": {"charge_before": 1, "captures": "hole", "zero_phonon_line_eV": 4.26, "relaxation_energy_eV": 1.39, "mean_phonon_energy_meV": 75, "huang_rhys_factor": 18.5, "classical_barrier_to_nonradiative_capture_eV": 1.47, "emission_peak_if_radiative_eV": 2.86, "emission_width_at_300_K_eV": 0.81}}, "structure": {"cell": {"a": 8.909, "b": 9.066, "c": 9.032}, "sites": [["Li", "8c", 0.0992, 0.1445, 0.1269], ["Li", "8c", 0.1026, 0.6589, 0.8816], ["Li", "8c", 0.1315, 0.621, 0.1466], ["Li", "8c", 0.1384, 0.1018, 0.3856], ["Li", "8c", 0.1669, 0.6196, 0.6058], ["Al", "8c", 0.1162, 0.123, 0.8559], ["O", "8c", 0.0005, 0.2425, 0.9632], ["O", "8c", 0.0061, 0.5104, 0.7474], ["O", "8c", 0.2321, 0.243, 0.7519], ["O", "8c", 0.2387, 0.038, 0.9855]], "relaxed_in": "r²SCAN", "starting_structure": "a calculated one from the Materials Project"}, "ground_state": {"method": "r²SCAN", "program": "our DFT code", "energy_above_hull_meV_per_atom": 0, "magnetic_order": "none"}, "notes_on_the_results": {"notes": ["Aligned by the mean electrostatic potential, HSE06's valence-band top lies 0.83 eV below r²SCAN's, and its conduction-band bottom 0.18 eV above r²SCAN's, whose gap is 5.62 eV with the supercell's settings. Unless it is said below, a deep level stays put while those edges move, so its depth changes by that edge's shift.", "The level (+3/+1) takes more than one electron at once, but there the charge +2 lies 0.10 eV higher, so near that a negative U isn't shown. It isn't known whether the defect can turn negative.", "At a charge of +3, it has 4 O at 1.74 to 1.80 Å, and 2 Li atoms have moved 0.8 to 0.9 Å away from it. At a charge of +1, it has 3 O at 1.83 to 2.06 Å, and one Li atom has moved 2.0 Å away from it.", "From its element at 0 K, whatever else that would form, it costs 0.25 eV less.", "At a charge of +1 the defect can capture a hole from the valence-band top, which frees 4.26 eV. The atoms then move, by 2.0 amu^½ Å in mass-weighted distance, and give 1.39 eV to phonons, so the emission peaks at 2.86 eV. Of that relaxation, 0.50 eV is the correction for the cell's size, mostly for the ions' polarisation beyond it. The motion and its forces are only those within the cell. By the forces that set off that motion, the phonons' mean energy is 75 meV, and so the Huang–Rhys factor is 18. That makes the band 0.76 eV wide at half its height in the cold, and 0.81 eV at 300 K. The two states' parabolas cross 1.5 eV up, which is the classical barrier to capture without light. Any error in HSE06's gap passes into these energies. This capture is at the level (+2/+1), 4.26 eV above the valence-band top and 2.37 eV below the conduction-band bottom. That isn't among the levels above, since the state at a charge of +2 misses being stable by 0.10 eV where it comes nearest. In that state, with one unpaired electron and 37% of the atoms' spin on one Al, it has 3 O at 1.78 to 1.89 Å, and one Li atom has moved 1.9 Å away from it. Stiff modes rule the phonons' mean energy, so the Huang–Rhys factor is a lower bound. The hole is taken from its band's edge, though by this method it first traps itself in this crystal, by 0.85 eV, which would lower the zero-phonon line by as much. In our tests in GaN, this method's emission peaks were 0.15 to 0.9 eV too low.", "These further numbers aren't settled. With a calculated band mass of 0.6 free-electron masses, a hydrogen-like model would bind the electron at a charge of 0 by roughly 0.18 eV.", "No charge more negative than +1 was calculated. The defect may rearrange again to take more carriers, so which of those are stable isn't known.", "These numbers aren't settled, and are only for information. With the Fermi level at the valence-band top, the formation energy came out at 6.98 eV or less at a charge of 0. A bound isn't a run's energy, but that of the next charge with a weakly bound carrier added.", "O₂ is taken as no richer than at 1000 K and 1 bar, and all else is at 0 K. With the Fermi level less than 2.73 eV above the valence-band top its energy is below zero, so it would form until it had pushed the Fermi level back.", "The size correction reaches 3.4 eV, so the energy at a charge of +3 and +2 is less sure. Each charge's spin was chosen at a k-point that splits degenerate levels, and in PBEsol unless another came close there, so a higher one may be the true one. Only its likeliest places were calculated, so a lower one may have been missed. At a charge of +1 it has pushed one Li so far that it may have taken that atom's site, and left that atom as the interstitial. The two may then cost less apart. Only the nearest neighbours are listed, so longer bonds may be left out. HSE06 often makes so wide a gap too narrow, by a few tenths of an eV or, in the widest, by over 2 eV, so levels may lie further from one edge or both than is given, and one just inside the true gap may be missed. The edges' error also passes into the formation energies of charged states, and of those with a shallow or localised carrier."], "on_the_method": {"known_error": "This sort of defect wasn't checked systematically, but donors' levels deeper than 0.1 eV were 0.4 eV from measured ones on average, and anion vacancies' 0.6 eV; formation energies were 0.5 eV off for Schottky and Frenkel pairs, nearly all in halides, and a like calculation of neutral oxygen vacancies was 0.8 eV off."}}, "run_times": {"this_property": ["Our DFT code, r²SCAN single point (80 atoms, 3×3×3 k-mesh): 9 s on 16 vCPUs (AMD EPYC).", "Our DFT code, HSE06 single point (80 atoms, 8 k-points): 1.8 min on 32 vCPUs (AMD EPYC).", "Our DFT code, r²SCAN single point with band energies (80 atoms, 36 k-points, bands at 4 k-points): 13 s on 16 vCPUs (AMD EPYC).", "Our DFT code, r²SCAN DFPT Γ-point phonons, permittivity and Born charges with their ground state (80 atoms, 3×3×3 k-mesh, further k-points of its own for the field's response): 3.8 min on 16 vCPUs (AMD EPYC).", "pydefect, finite-size charge corrections, 13 runs: 2 to 4 s each on 4 vCPUs (Intel Xeon), summing to 29 s.", "Its runs, timed or not, include those on the perfect crystal, and any on an element, but not those behind its hull of competing phases."]}}